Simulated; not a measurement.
{"formula": "Ti2Si2O7", "space_group": "C2/m", "property": "orbital make-up of the electronic states", "method": {"name": "r²SCAN+U (U = 1.4 eV on Ti), with Löwdin's projections of the states", "program": "our DFT code", "known_error": "In our tests on eleven compounds of Cr to Ni, VASP's U, which acts on other orbitals than our DFT code's, gave the d states 1 to 9 points more of the valence edge, in one made the lowest empty state another band's, and moved the d states' centre up by up to 0.4 eV and the anion's p down by up to 0.6 in the five where those were compared, while another choice of orbitals often changes a share by 10 to 60% of itself."}, "notes": ["Our DFT code projects the states on free atoms' orbitals, made orthogonal by Löwdin's method, and our own script averages over energy, so counts and shares are approximate.", "A shell's centre is the mean energy of the middle 80% of its filled states, over all its element's atoms, and its marks are the means around their 10% and 90% points. Its count includes its share of the bonds, so a formally empty shell has one too.", "What a shell has below the lowest energy that is counted, as in the 2s bands of N, O and F, is left out, so its count can be short.", "Energies are from the valence-band top, and states are counted down to −12 eV. A shell may have gaps between its marks, so its centre is a mean and needn't be a level. Weight in a distant band can pull a mark far out, and the centre too.", "The U lowers the filled states of the shell that it acts on and raises the empty ones, so these figures depend on its size.", "The shares of the highest filled and the lowest empty state are means over any states that are degenerate with them. Those within 0.3 eV can differ, since a flatter band nearby can outweigh that state.", "The rest of the states lies in shells that aren't named, such as most elements' outer s, or in no orbital, as between the atoms. Most metals' empty p shells aren't projected on, so their neighbours' counts and shares take in part of that weight.", "The remaining notes are on the crystal's structure and ground state.", "r²SCAN+U can choose the wrong magnetic order, or give one to a crystal that really has none.", "A U can give moments to a compound with one d electron that really has none, as it does the metal SrVO₃, and VO₂, whose ions really pair."], "caution": "The crystal's structure or ground state is in some doubt; see the notes after the results.", "structure": {"cell": {"a": 6.401, "b": 8.435, "c": 4.606, "beta": 101.97}, "sites": [["Ti", "4g", 0, 0.3106, 0], ["Si", "4i", 0.2282, 0, 0.4067], ["O", "2c", 0, 0, 0.5], ["O", "4i", 0.3957, 0, 0.7249], ["O", "8j", 0.2397, 0.1589, 0.2075]], "relaxed_in": "r²SCAN+U (U = 1.4 eV on Ti)", "starting_structure": "a calculated one from the Open Quantum Materials Database"}, "values": {"filled_shells": {"Ti 3d": {"electrons_per_atom": 2.1, "centre_eV": -3.05, "lower_mark_eV": -7.1, "upper_mark_eV": 0.0}, "Si 3p": {"electrons_per_atom": 0.9, "centre_eV": -6.8, "lower_mark_eV": -8.7, "upper_mark_eV": -4.8}, "O 2p": {"electrons_per_atom": 5.1, "centre_eV": -5.08, "lower_mark_eV": -8.0, "upper_mark_eV": -3.1}}, "shares_within_0.3_eV_of_the_valence_band_top_percent": {"Ti 3d": 84, "O 2p": 13, "Si 3p": 1, "the rest": 2}, "shares_within_0.3_eV_of_the_conduction_band_bottom_percent": {"Ti 3d": 89, "O 2p": 7, "Si 3p": 1, "the rest": 4}, "shares_of_the_highest_filled_state_percent": {"Ti 3d": 83, "O 2p": 15, "Si 3p": 1, "the rest": 2}, "shares_of_the_lowest_empty_state_percent": {"Ti 3d": 88, "O 2p": 5, "Si 3p": 3, "the rest": 4}}, "ground_state": {"method": "r²SCAN+U", "program": "our DFT code", "energy_above_hull_meV_per_atom": 3, "magnetic_order": "antiferromagnetic"}, "notes_on_the_results": {"notes": ["The remaining notes are on the crystal's structure and ground state.", "The electrons with a U may settle in several states, and this is the lowest that a search found in this cell."]}, "run_times": {"this_property": ["Our DFT code, r²SCAN+U single point with density of states (11 atoms, 150 k-points, 1,452-point k-mesh for the density of states, spin-polarised): 35 s on 16 vCPUs (AMD EPYC)."]}}